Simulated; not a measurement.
{"formula": "CrMoSe4", "space_group": "P-6m2", "property": "magnetic moments under pressure", "method": {"name": "r²SCAN+rVV10, from cells of slightly less and more volume with the shape and atoms relaxed, at 0 K", "program": "dft", "known_error": "In our tests of r²SCAN on three strongly magnetic metals, the net moment's fall with pressure was within 12% of the measured one in two of them, but three times too small in YFe₂, and in 29 crystals whose d ln m/d ln V was 1 or more, another meta-GGA found no magnetic order in half, and typically differed by a factor of two in the rest."}, "notes": ["Its molecules, chains or layers are only weakly bound to one another, so the modulus, and any slope per GPa, is rough.", "The remaining notes are on the crystal's structure and ground state.", "r²SCAN+rVV10 can give a metal moments that are too large, or that the real one lacks, and can choose the wrong order."], "caution": "The crystal's structure or ground state is in some doubt; see the notes after the results.", "structure": {"cell": {"a": 3.304, "c": 12.97}, "sites": [["Cr", "1a", 0, 0, 0], ["Mo", "1d", "1/3", "2/3", 0.5], ["Se", "2g", 0, 0, 0.3722], ["Se", "2h", "1/3", "2/3", 0.1209]], "relaxed_in": "r²SCAN+rVV10", "starting_structure": "a calculated one from the Open Quantum Materials Database"}, "values": {"log_moment_slope_with_log_volume": 0.52, "hydrostatic_bulk_modulus_GPa": 35.1}, "ground_state": {"method": "r²SCAN+rVV10", "program": "dft", "energy_above_hull_meV_per_atom": 75, "magnetic_order": "antiferromagnetic", "kind_of_order_is_decided_in_this_method": false}, "notes_on_the_results": {"notes": ["With 2% less and more volume (steps of 0.02 in ln V), and the shape and atoms relaxed, in the same magnetic order, the pressure changes by +0.79 and −0.61 GPa, which is a bulk modulus of 35.1 GPa. Each 1% of volume changes a by 0.13% and c by 0.73%.", "The integral of the spin density's size, which is 0.47 μB per atom, changes by −1.11% when squeezed and by +0.95% when stretched, so d ln m/d ln V is 0.52.", "The remaining notes are on the crystal's structure and ground state.", "The magnetic order is undecided, since the states that were compared may fill their orbitals differently.", "In its magnetic order, a distortion strains the crystal by up to 0.3% and shifts atoms by up to 0.01 Å, which is averaged out in the structure that is given.", "The ground state's bands, in r²SCAN+rVV10, touch or overlap only slightly, and that functional can close a real gap."]}, "run_times": {"this_property": ["r²SCAN+rVV10 relaxation in a fixed cell, 8 runs (24 atoms, 180 k-points, spin-polarised): from 86 s (1 step) to 2.3 min (4 steps) on 16 vCPUs (AMD EPYC), summing to 16 min."]}}